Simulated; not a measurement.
{"formula": "Ni3P2", "space_group": "C2/m", "property": "orbital make-up of the electronic states", "method": {"name": "r²SCAN, with Löwdin's projections of the states", "program": "our DFT code", "known_error": "In our tests on 61 crystals, our DFT code and VASP agreed within 0.05 eV on a centre and 1 point on a share nine times in ten, but another choice of orbitals often changes a share by 10 to 60% of itself, and typically moves a centre by 0.1 eV, or by 0.3 for an early metal's d and 0.7 for a metal's p."}, "notes": ["Our DFT code projects the states on free atoms' orbitals, made orthogonal by Löwdin's method, and our own script averages over energy, so counts and shares are approximate.", "A shell's centre is the mean energy of the middle 80% of its filled states, over all its element's atoms, and its marks are the means around their 10% and 90% points. Its count includes its share of the bonds, so a formally empty shell has one too.", "Energies are from the Fermi level, and states are counted down to −12 eV, or −17 for P 3p. A shell may have gaps between its marks, so its centre is a mean and needn't be a level. Weight in a distant band can pull a mark far out, and the centre too.", "Densities of states are of both spins, and are converged to about 5%, except beside narrow peaks and in dips. Those at the Fermi level are averaged over about 0.1 eV, so beside a steep edge they take in its tail.", "The rest of the states lies in shells that aren't named, such as most elements' outer s, or in no orbital, as between the atoms. Most metals' empty p shells aren't projected on, so their neighbours' counts and shares take in part of that weight."], "structure": {"cell": {"a": 7.399, "b": 3.484, "c": 4.537, "beta": 91.31}, "sites": [["Ni", "2a", 0, 0, 0], ["Ni", "4i", 0.2909, 0, 0.732], ["P", "4i", 0.4012, 0, 0.2724]], "relaxed_in": "r²SCAN", "starting_structure": "a calculated one from the Alexandria database"}, "values": {"filled_shells": {"Ni 3d": {"electrons_per_atom": 8.8, "centre_eV": -2.64, "lower_mark_eV": -4.9, "upper_mark_eV": -1.1}, "P 3p": {"electrons_per_atom": 3.7, "centre_eV": -5.6, "lower_mark_eV": -8.5, "upper_mark_eV": -1.9}}, "states_at_the_fermi_level_per_eV_per_atom": 0.44, "mean_states_per_eV_per_atom_in_ranges_from_the_fermi_level": {"−1.5 to 0 eV": 0.67, "−0.3 to 0 eV": 0.4, "0 to 0.3 eV": 0.49, "0 to 1.5 eV": 0.4}, "shares_at_the_fermi_level_percent": {"Ni 3d": 66, "P 3p": 24, "the rest": 10}, "states_at_the_fermi_level_per_eV_per_atom_of_its_element": {"Ni 3d": 0.48, "P 3p": 0.27}}, "ground_state": {"method": "r²SCAN", "program": "our DFT code", "energy_above_hull_meV_per_atom": 73, "magnetic_order": "none"}, "notes_on_the_results": {"notes": ["Within 1.5 eV of the Fermi level the density of states, per eV and atom and averaged over about 0.1 eV, is highest (1.33) at the lower end of that range. Within 1.5 eV of the Fermi level it is lowest (0.29) at the upper end of that range."]}, "run_times": {"this_property": ["Our DFT code, r²SCAN single point with density of states (5 atoms, 968 k-points, 6,615-point k-mesh for the density of states): 20 s on 16 vCPUs (AMD EPYC)."]}}